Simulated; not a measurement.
{"formula": "Ba4Sn3O10", "space_group": "Cmce", "property": "band gap", "method": {"name": "HSE06, without phonons or spin–orbit coupling, but for the values that name the coupling", "program": "dft"}, "notes": ["HSE06's band edges were sought on its k-mesh, at points where the ground state's bands lie at or near their edges, and where its own levels pointed to a narrower gap. So a place that symmetry doesn't fix is usually taken from those bands, and is only rough.", "The change that spin–orbit coupling makes to the gap is from HSE06 made self-consistent with it.", "Coordinates of k are in the reciprocal axes of the conventional cell."], "caution": "The crystal's structure or ground state is in some doubt; see the notes after the results.", "structure": {"cell": {"a": 5.983, "b": 13.424, "c": 13.841}, "sites": [["Ba", "8f", 0, 0.032, 0.3573], ["Ba", "8f", 0, 0.2357, 0.114], ["Sn", "4a", 0, 0, 0], ["Sn", "8f", 0, 0.1353, 0.8452], ["O", "8e", 0.25, 0.3858, 0.25], ["O", "8f", 0, 0.0315, 0.1456], ["O", "8f", 0, 0.2181, 0.3362], ["O", "16g", 0.2271, 0.1116, 0.9622]], "relaxed_in": "r²SCAN", "starting_structure": "a calculated one from the Materials Project"}, "values": {"band_gap_eV": 4.66, "gap_type": "indirect, but nearly direct", "valence_top_at": "near k = (0.52, 0, 0)", "conduction_bottom_at": "Γ", "least_direct_gap_eV": 4.68, "least_direct_gap_at": "Γ", "band_gap_with_spin_orbit_eV": 4.66, "least_direct_gap_with_spin_orbit_eV": 4.68}, "ground_state": {"method": "r²SCAN", "program": "dft", "energy_above_hull_meV_per_atom": 80, "band_gap_eV": 3.7, "band_gap_with_spin_orbit_eV": 3.71, "magnetic_order": "none"}, "notes_on_the_results": {"notes": ["The remaining notes are on the crystal's structure and ground state.", "The crystal lies 80 meV per atom above another structure of this formula, one from the Materials Project in space group I4/mmm."], "on_the_method": {"known_error": "In our tests on crystals other than halides to which it gave 4 to 6 eV, HSE06 missed 14 measured band gaps by 0.4 eV on average, nearly always too narrow, and 28 edges of absorption by as much, either way."}}, "run_times": {"this_property": ["HSE06 single point with band energies, 2 runs (34 atoms, 12 k-points): 41 s (bands at 4 k-points) and 44 s (bands at 1 k-point) on 16 vCPUs (AMD EPYC).", "HSE06+SOC single point with band energies (34 atoms, 12 k-points, bands at 1 k-point): 3.8 min on 32 vCPUs (AMD EPYC).", "Together these used 2.4 vCPU-hours."]}}